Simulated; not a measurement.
{"formula": "La5Sc4Ga4", "space_group": "I4/m", "property": "relaxed structure and formation energy", "method": {"name": "r²SCAN", "program": "dft", "known_error": "On alloys and other crystals with few anions or none in our tests, it missed measured formation enthalpies by 0.05 eV per atom and volumes by 1.5% on average. Its competing phases and elements may have used any of our builds. Put on one zero, their energies agreed within 0.13 meV per atom in nine of ten, but about one magnetic run in fifty ended in another state."}, "notes": ["A learned potential took the relaxation's first steps, and DFT finished it. No distortion of lower symmetry was looked for, except any that an order of spins or orbitals brings, so the crystal may be unstable against one.", "The hull is built from a list of measured and predicted phases of these elements, in the same method. Most of those were relaxed by a learned potential and then loosely by DFT, which in a few left the potential's cell as it was.", "In our tests the cohesive energies of 22 transition metals missed by 0.4 eV per atom on average, and a compound carries its elements' errors in proportion.", "The states at the Fermi level are averaged over about 0.1 eV.", "A label such as La1 counts that element's sites, in the structure's order.", "The formation energy is relative to double hcp La, hcp Sc (ferromagnetic in r²SCAN, unlike the real metal; the moments lower that metal by about 40 meV per Sc atom) and α-Ga.", "Our list of phases has no other structure of this formula, so none was compared.", "r²SCAN can give a metal moments that are too large, or that the real one lacks, and can choose the wrong order."], "caution": "Some of these results are doubtful; see the notes after them.", "structure": {"cell": {"a": 12.571, "c": 4.575}, "sites": [["La", "2a", 0, 0, 0], ["La", "8h", 0.2965, 0.3664, 0], ["Sc", "8h", 0.1043, 0.5788, 0], ["Ga", "8h", 0.0569, 0.2587, 0]], "relaxed_in": "r²SCAN", "before_relaxation": {"source": "a calculated one from the Alexandria database", "space_group": "I4/m", "cell": {"a": 12.468, "c": 4.578}, "sites": [["La", "2a", 0, 0, 0], ["La", "8h", 0.2951, 0.3663, 0], ["Sc", "8h", 0.1027, 0.5788, 0], ["Ga", "8h", 0.0597, 0.2562, 0]]}}, "values": {"formation_energy_eV_per_atom": -0.451, "energy_above_hull_meV_per_atom": 51, "cohesive_energy_eV_per_atom": 4.08, "band_gap_eV": 0.0, "states_at_fermi_level_per_eV_per_atom": 0.8, "unenhanced_sommerfeld_coefficient_mJ_per_K2_per_mol_of_atoms": 1.88, "density_g_per_cm3": 5.3, "volume_Å3_per_atom": 27.81, "magnetic_order": "ferromagnetic", "kind_of_order_is_decided_in_this_method": false, "net_moment_μB_per_formula_unit": 5.75, "dimensions_of_bonding": 3, "is_polar": false, "nearest_neighbours_Å": {"Sc–Ga": 2.88, "La–Ga": 3.3}, "neighbours": {"La1": "4 Ga at 3.33 Å and 8 La at 3.82 Å [distorted cuboctahedron]", "La2": "5 Ga (1 at 3.30, 2 at 3.33 and 2 at 3.38 Å), 4 Sc (2 at 3.59, 1 at 3.60 and 1 at 3.65 Å) and 4 La (2 at 3.82 and 2 at 3.89 Å)", "Sc": "3 Ga at 2.88 Å, 5 Sc (4 at 3.26 and 1 at 3.29 Å) and 4 La (2 at 3.59, 1 at 3.60 and 1 at 3.65 Å)", "Ga": "3 Sc at 2.88 Å and 6 La (1 at 3.30, 3 at 3.33 and 2 at 3.38 Å)"}, "lowest_mixture_of_other_formulas": [{"formula": "LaScGa", "space_group": "P4/nmm", "share_of_atoms": 0.923, "formation_energy_eV_per_atom": -0.544, "structure_is_from": "Alexandria"}, {"formula": "La", "share_of_atoms": 0.077}], "energy_above_that_mixture_meV_per_atom": 51}, "notes_on_the_results": {"notes": ["The magnetic order is undecided, since the lowest states are too close to rank with confidence."]}, "run_times": {"relaxation_and_ground_state": ["The learned potential PET-MAD, first guess at the structure, which DFT may not use (13 atoms): 11 s on 4 vCPUs (Intel Xeon).", "r²SCAN single point, 2 runs (13 atoms): 13 s (160 k-points, light settings) and 16 s (24 k-points, spin-polarised) on 4 vCPUs (AMD EPYC).", "r²SCAN single point, 72 runs (spin-polarised): from 16 s to 1.9 min (both of those: 13 atoms, 160 k-points, light settings) on 16 vCPUs, summing to 67 min.", "r²SCAN relaxation, 7 runs (13 atoms, spin-polarised): from 35 s (135 k-points, 6 steps) to 7.1 min (120 k-points, 9 steps) on 16 vCPUs (AMD EPYC), summing to 30 min.", "r²SCAN single point with band energies (13 atoms, 324 k-points, bands at 101 k-points, spin-polarised): 60 s on 16 vCPUs (AMD EPYC).", "Together these used 26 vCPU-hours."]}}